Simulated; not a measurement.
{"formula": "GdIrSi3", "space_group": "I4mm", "property": "Bader charges", "method": {"name": "r²SCAN, with Bader's analysis of the density", "program": "our DFT code", "known_error": "In our tests on over 100 crystals, our DFT code's and VASP's mean charges of an element differed by 0.01 e in the median, and by about 0.3 e at most, in perchlorates, where our DFT code's match a calculation with all the electrons."}, "notes": ["Sites are numbered by element in the order of the structure's list, and are given only where an element's atoms differ by 0.05 e or more.", "A Bader charge is not an oxidation state: in a salt it's usually smaller, and in an alloy it also counts how the atoms share the space.", "Our own script averages the atoms' charges, and gives any maximum of the density on a bond between two like atoms of a non-metal or metalloid to those atoms.", "Electrons between the atoms, as in an electride, count as an atom's unless the density has a maximum there.", "The values leave out spin–orbit coupling.", "The remaining notes are on the crystal's structure and ground state.", "r²SCAN can choose the wrong magnetic order in a metal."], "structure": {"cell": {"a": 4.189, "c": 9.799}, "sites": [["Gd", "2a", 0, 0, 0], ["Ir", "2a", 0, 0, 0.344], ["Si", "2a", 0, 0, 0.5821], ["Si", "4b", 0, 0.5, 0.2328]], "relaxed_in": "r²SCAN", "starting_structure": "a calculated one from the Materials Project"}, "values": {"mean_charges_e": {"Gd": 1.64, "Ir": -2.6, "Si": 0.32}, "charges_of_unlike_sites_e": {"Si1": -0.2, "Si2": 0.58}, "mean_basin_volumes_Å3": {"Gd": 16.8, "Ir": 26.0, "Si": 14.4}}, "ground_state": {"method": "r²SCAN", "program": "our DFT code", "energy_above_hull_meV_per_atom": 0, "magnetic_order": "antiferromagnetic"}, "run_times": {"this_property": ["Our DFT code, r²SCAN single point with Bader charges (10 atoms, 576 k-points, spin-polarised): 30 s on 16 vCPUs (Intel Xeon)."]}}